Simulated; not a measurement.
{"formula": "Sr2Pd3Ga4Si", "space_group": "P-4m2", "property": "plasma frequency and Fermi velocity", "method": {"name": "r²SCAN", "program": "The DFT code and BoltzTraP2 26.3.1", "known_error": "In our tests on 28 metals, its plasma frequencies missed the measured ones by 13% in the median and were mostly too high, most of all in the magnets Fe and FeSn, at 1.7 and 2.6 times the measured."}, "notes": ["BoltzTraP2 interpolated the bands from 252 irreducible k-points. The sums over the Fermi surface are at 300 K, without spin–orbit coupling. The plasma frequency is Drude's, unscreened. All electrons are taken to have one mean free path λ, which isn't calculated. Correlations that make electrons heavier are left out."], "structure": {"cell": {"a": 4.304, "c": 10.695}, "sites": [["Sr", "2g", 0, 0.5, 0.2493], ["Pd", "1a", 0, 0, 0], ["Pd", "2g", 0, 0.5, 0.6279], ["Ga", "1c", 0.5, 0.5, 0.5], ["Ga", "1d", 0, 0, 0.5], ["Ga", "2g", 0, 0.5, 0.8672], ["Si", "1b", 0.5, 0.5, 0]], "relaxed_in": "r²SCAN", "starting_structure": "a calculated one from the Alexandria database"}, "values": {"plasma_frequency_eV": 4.47, "rms_fermi_velocity_1e5_m_per_s": 5.69, "resistivity_times_mean_free_path_1e-16_ohm_m2": 14.7, "lowest_plasma_frequency_eV": 2.17, "highest_plasma_frequency_eV": 5.25, "resistivity_times_mean_free_path_along_best_axis_1e-16_ohm_m2": 10.8, "resistivity_times_mean_free_path_along_worst_axis_1e-16_ohm_m2": 55.3}, "ground_state": {"method": "r²SCAN", "program": "dft", "energy_above_hull_meV_per_atom": 69, "magnetic_order": "none"}, "notes_on_the_results": {"notes": ["The plasma frequency is 5.25 eV in the ab plane and 2.17 along c, with a root mean square of 4.47. On their own k-mesh, these sums have 0.47 states per eV and atom at the Fermi level.", "The resistivity times λ is 10.8 × 10⁻¹⁶ Ω m² in the ab plane and 55.3 along c, with a harmonic mean of 14.7."]}, "run_times": {"this_property": ["r²SCAN single point with band energies (10 atoms, 256 k-points, bands at 50 k-points): 29 s on 4 vCPUs (Intel Xeon).", "r²SCAN single point with band energies, 4 runs (10 atoms, 256 k-points): from 7 s (bands at 112 k-points) to 19 s (bands at 320 k-points) on 16 vCPUs (AMD EPYC), summing to 54 s.", "BoltzTraP2, band interpolation and Boltzmann transport, 3 runs (10 atoms, 7 bands): from 4 s (50 irreducible k-points) to 6 s (252 irreducible k-points) on 4 vCPUs (Intel Xeon), summing to 16 s.", "Together these used 17 vCPU-minutes."]}}